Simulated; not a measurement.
{"formula": "Cs4Ge(P2Se6)2", "space_group": "Pca2_1", "property": "relaxed structure and ground state", "method": {"name": "optB88-vdW", "program": "VASP 6.6.1", "in_general": "The crystal is relaxed with density functional theory in VASP, a plane-wave PAW code, using optB88-vdW, a nonlocal van der Waals functional, with spin. DFT starts from a learned potential's guess (PET-MAD or PET-OMat) where that lies near the starting structure, and from the starting structure too where the guess goes far. A few collinear magnetic orders are tried wherever a moment survives, and the relaxation keeps the starting symmetry unless such an order lowers it. All this is at 0 K, for perfectly ordered crystals, without zero-point energy, spin–orbit coupling or a Hubbard U. VASP gives the energies, forces and stresses, and our own optimiser moves the atoms and the cell, with the stress corrected for the finite cutoff."}, "values": {"volume_Å3_per_atom": 32.02, "density_g_per_cm3": 4.14, "formation_energy_eV_per_atom": -0.585, "band_gap_eV": 1.04, "least_direct_gap_eV": 1.04, "magnetic_order": "none"}, "structure": {"cell": {"a": 14.371, "b": 7.555, "c": 24.777}, "sites": [["Cs", "4a", 0.0345, 0.2336, 0], ["Cs", "4a", 0.1215, 0.2763, 0.3929], ["Cs", "4a", 0.1704, 0.681, 0.1276], ["Cs", "4a", 0.1824, 0.7116, 0.7662], ["Ge", "4a", 0.0796, 0.1607, 0.6917], ["P", "4a", 0.0446, 0.7306, 0.3047], ["P", "4a", 0.1034, 0.2205, 0.8385], ["P", "4a", 0.1085, 0.3394, 0.5566], ["P", "4a", 0.209, 0.1093, 0.5754], ["Se", "4a", 0.0173, 0.7515, 0.0164], ["Se", "4a", 0.0548, 0.9545, 0.2391], ["Se", "4a", 0.0572, 0.4783, 0.2618], ["Se", "4a", 0.0711, 0.4417, 0.6439], ["Se", "4a", 0.1057, 0.9281, 0.6269], ["Se", "4a", 0.1068, 0.9678, 0.8796], ["Se", "4a", 0.1382, 0.4561, 0.8844], ["Se", "4a", 0.14, 0.7842, 0.3698], ["Se", "4a", 0.1794, 0.1928, 0.1294], ["Se", "4a", 0.1895, 0.5457, 0.5179], ["Se", "4a", 0.1986, 0.2137, 0.7593], ["Se", "4a", 0.2432, 0.9877, 0.4993]], "relaxed_in": "optB88-vdW", "starting_structure": "a measured one from the Crystallography Open Database", "before_relaxation": {"space_group": "Pca2_1", "cell": {"a": 14.327, "b": 7.62, "c": 24.63}, "sites": [["Cs", "4a", 0.0363, 0.2344, 0], ["Cs", "4a", 0.1244, 0.2697, 0.3919], ["Cs", "4a", 0.1746, 0.6824, 0.1248], ["Cs", "4a", 0.1786, 0.7171, 0.7658], ["Ge", "4a", 0.0769, 0.171, 0.6918], ["P", "4a", 0.0463, 0.7279, 0.3031], ["P", "4a", 0.0986, 0.227, 0.8364], ["P", "4a", 0.107, 0.3333, 0.557], ["P", "4a", 0.2048, 0.1121, 0.5775], ["Se", "4a", 0.016, 0.7567, 0.0166], ["Se", "4a", 0.0549, 0.942, 0.2383], ["Se", "4a", 0.0585, 0.4813, 0.2611], ["Se", "4a", 0.0685, 0.4373, 0.6419], ["Se", "4a", 0.1035, 0.9426, 0.6289], ["Se", "4a", 0.1048, 0.9812, 0.8769], ["Se", "4a", 0.1333, 0.4567, 0.8819], ["Se", "4a", 0.1405, 0.7816, 0.3674], ["Se", "4a", 0.1859, 0.1972, 0.1306], ["Se", "4a", 0.1874, 0.5293, 0.5173], ["Se", "4a", 0.1914, 0.2223, 0.7592], ["Se", "4a", 0.2369, 0.982, 0.5041]]}}, "measured": ["The calculation began from the structure of COD 4119043 (Morris et al., Journal of the American Chemical Society, 2012, doi:10.1021/ja309386e)."], "notes_on_the_results": {"notes": ["Relaxed Cs₄Ge(P₂Se₆)₂: space group Pca2_1, 84 atoms in the primitive cell, 32.02 Å³ per atom, 4.14 g/cm³", "Neighbours: Cs1 and Cs2 have 10 Se at 3.64 to 4.33 Å [2 more Se at 4.56 to 4.64 Å]. Cs3 has 10 Se at 3.53 to 4.15 Å, 1 Cs at 4.04 Å and 1 Ge at 4.11 Å [1 more Se at 4.95 Å]. Cs4 has 11 Se at 3.56 to 4.29 Å, 1 Cs at 4.04 Å and 1 Ge at 4.14 Å. Ge has 4 Se (1 at 2.41, 1 at 2.42 and 2 at 2.43 Å) [GeSe₄ tetrahedron, angles 101 to 121°]. P1, P2, P3 and P4 have 3 Se at 2.15 to 2.39 Å and 1 P at 2.31 Å. Se1, Se3 and Se8 have 1 P at 2.16 to 2.19 Å and 4 Cs at 3.57 to 4.14 Å. Se2, Se4, Se5 and Se11 have 1 P at 2.35 to 2.39 Å, 1 Ge at 2.41 to 2.43 Å (P–Se–Ge 92 to 100°) and 3 Cs at 3.61 to 4.29 Å. Se6, Se9 and Se10 have 1 P at 2.16 to 2.18 Å and 3 Cs at 3.53 to 3.87 Å. Se7 has 1 P at 2.17 Å and 4 Cs (3 at 3.56 to 3.72 and 1 at 4.25 Å). Se12 has 1 P at 2.15 Å and 4 Cs at 3.69 to 4.33 Å. The shortest Cs–P distance is 3.89 Å.", "Formation energy: −0.585 eV per atom, from bcc Cs (space group Im-3m), Ge (space group Fd-3m), black P (space group Cmce; measured enthalpies usually start from red P or else from white P, which lies higher) and trigonal Se (space group P3_121).", "Magnetism: no moments survive from a start with parallel spins.", "Band gap (optB88-vdW): 1.04 eV, direct, at Γ."]}, "run_times": {"this_calculation": ["The learned potential PET-MAD, first guess at the structure, which DFT may not use (84 atoms): 18 s on 4 vCPUs (Intel Xeon).", "VASP, optB88-vdW single point, 2 runs (84 atoms): 26 min (8 k-points) and 82 min (4 k-points, spin-polarised, light settings) on 32 vCPUs (AMD EPYC).", "The learned potential PET-OMat, finite-difference Hessian to precondition DFT's relaxation (84 atoms): 33 s on 4 vCPUs (AMD EPYC).", "VASP, optB88-vdW relaxation (84 atoms, 4 k-points, 8 steps): 2.1 h on 32 vCPUs (AMD EPYC).", "VASP, optB88-vdW single point with band energies (84 atoms, 6 k-points, bands at 63 k-points): 2.7 h on 32 vCPUs (AMD EPYC).", "Together these used 210 vCPU-hours."]}}